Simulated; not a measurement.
{"series": "Wet etching by HCl, with 3 further water molecules: Si–OSi(OH)₃, with OH or F on the centre", "what_changes": "the number of F groups on the centre", "about": "These values are gathered from the members' own records, and the series may have further members that aren't given here. A pair of members is compared in the methods that have both. The methods disagree on it if two put it in opposite orders, each by more than any stated margin, and it's otherwise too close to tell if one is within that margin. Signs are counted likewise. A percentage is null where the mean size is within the margin. Agreement between methods doesn't show that they're right.", "quantities": [{"quantity": "the free-energy barrier at 25 °C, in kJ/mol, as the largest rise from the separate reactants, their complex or an intermediate", "methods_and_checks": ["Each cluster is a free molecule, whose name gives the bond that breaks after a dash, or as atoms 1 and 2 of its SMILES, and one step's rate isn't a film's etch rate. The functionals' values are def2-TZVPD single points by PySCF 2.15.1, in SMD water unless another continuum is named, on B3LYP-D4's structures, which a learned potential proposed, and with B3LYP-D4's vibrations. Any CCSD(T) is Psi4 1.11's DLPNO, with MP2's correction to the basis limit and ωB97M-V's solvation. The separate reactants are the cluster alone, and the etchant with its waters, each at 1 mol/L but for water, which is pure. Every method's barrier is along the path whose top is the lowest found by ωB97M-V, though it may start from a minimum beside that path, and every method's highest free energy is on that same path, which needn't be the lowest by the other methods. These calculations missed their check against measurements. ωB97M-V's barriers are 13 kJ/mol (17%) off on average for molecules in water, and order 49 of 53 clearly different pairs rightly, but its differences are about as far off as the measured ones are large. Against films' etch rates it's 27 kJ/mol (30%) off for Si, Ge and their compounds, and 44 (54%) too low for metals' oxides. It orders only 24 of 35 clear pairs of films rightly, and wrongly makes nitride faster than silica in dilute HF, and Ge slower than Si in H₂O₂.", "The etchant's parts start together, and the cost of bringing them together from a dilute bath is left out."], "members": [{"member": "Si(OH)₃–OSi(OH)₃", "note": "Associative. Its zero leaves out the coming together of Cl⁻ and H₃O⁺ from a dilute bath, whose free energy is +22 kJ/mol by ωB97M-V at 1 mol/L, from three waters round each.", "ωB97M-V": 79.6, "PBE0-D3(BJ)": 92.5, "r²SCAN-D4": 92.8, "LC-ωPBE-D3(BJ)": 82.5, "ωB97M-V in C-PCM": 76.5}, {"member": "Si(OH)₂F–OSi(OH)₃", "note": "Associative. Its zero leaves out the coming together of Cl⁻ and H₃O⁺ from a dilute bath, whose free energy is +22 kJ/mol by ωB97M-V at 1 mol/L, from three waters round each.", "ωB97M-V": 80.3, "PBE0-D3(BJ)": 91.7, "r²SCAN-D4": 91.4, "LC-ωPBE-D3(BJ)": 84.1, "ωB97M-V in C-PCM": 78.4}, {"member": "SiF₃–OSi(OH)₃", "note": "Associative. Its zero leaves out the coming together of Cl⁻ and H₃O⁺ from a dilute bath, whose free energy is +22 kJ/mol by ωB97M-V at 1 mol/L, from three waters round each.", "ωB97M-V": 71.5, "PBE0-D3(BJ)": 78.3, "r²SCAN-D4": 74.9, "LC-ωPBE-D3(BJ)": 74.0, "ωB97M-V in C-PCM": 78.6}], "agreement": {"margin": 4.0, "all methods": {"on_each_member's_sign": {"agree": 3, "disagree": 0}, "on_each_pair's_order": {"agree": 0, "disagree": 0, "too_close_to_tell": 3}}, "PBE0-D3(BJ) against ωB97M-V": {"on_each_member's_sign": {"agree": 3, "disagree": 0}, "on_each_pair's_order": {"agree": 2, "disagree": 0, "too_close_to_tell": 1}, "mean_difference": 10.4, "mean_absolute_difference_as_percent_of_the_mean_size": 13.4, "mean_absolute_difference_in_changes_between_members_as_percent_of_their_mean_size": 69.3}, "r²SCAN-D4 against ωB97M-V": {"on_each_member's_sign": {"agree": 3, "disagree": 0}, "on_each_pair's_order": {"agree": 2, "disagree": 0, "too_close_to_tell": 1}, "mean_difference": 9.23, "mean_absolute_difference_as_percent_of_the_mean_size": 12.0, "mean_absolute_difference_in_changes_between_members_as_percent_of_their_mean_size": 111.4}, "LC-ωPBE-D3(BJ) against ωB97M-V": {"on_each_member's_sign": {"agree": 3, "disagree": 0}, "on_each_pair's_order": {"agree": 2, "disagree": 0, "too_close_to_tell": 1}, "mean_difference": 3.07, "mean_absolute_difference_as_percent_of_the_mean_size": 4.0, "mean_absolute_difference_in_changes_between_members_as_percent_of_their_mean_size": 14.8}, "ωB97M-V in C-PCM against ωB97M-V": {"on_each_member's_sign": {"agree": 3, "disagree": 0}, "on_each_pair's_order": {"agree": 0, "disagree": 0, "too_close_to_tell": 3}, "mean_difference": 0.7, "mean_absolute_difference_as_percent_of_the_mean_size": 5.2, "mean_absolute_difference_in_changes_between_members_as_percent_of_their_mean_size": 115.9}}}, {"quantity": "the path's highest free energy above the separate reactants at 25 °C, in kJ/mol", "methods_and_checks": ["Each cluster is a free molecule, whose name gives the bond that breaks after a dash, or as atoms 1 and 2 of its SMILES, and one step's rate isn't a film's etch rate. The functionals' values are def2-TZVPD single points by PySCF 2.15.1, in SMD water unless another continuum is named, on B3LYP-D4's structures, which a learned potential proposed, and with B3LYP-D4's vibrations. Any CCSD(T) is Psi4 1.11's DLPNO, with MP2's correction to the basis limit and ωB97M-V's solvation. The separate reactants are the cluster alone, and the etchant with its waters, each at 1 mol/L but for water, which is pure. Every method's barrier is along the path whose top is the lowest found by ωB97M-V, though it may start from a minimum beside that path, and every method's highest free energy is on that same path, which needn't be the lowest by the other methods. These calculations missed their check against measurements. ωB97M-V's barriers are 13 kJ/mol (17%) off on average for molecules in water, and order 49 of 53 clearly different pairs rightly, but its differences are about as far off as the measured ones are large. Against films' etch rates it's 27 kJ/mol (30%) off for Si, Ge and their compounds, and 44 (54%) too low for metals' oxides. It orders only 24 of 35 clear pairs of films rightly, and wrongly makes nitride faster than silica in dilute HF, and Ge slower than Si in H₂O₂.", "The etchant's parts start together, and the cost of bringing them together from a dilute bath is left out."], "members": [{"member": "Si(OH)₃–OSi(OH)₃", "ωB97M-V": 78.3, "PBE0-D3(BJ)": 84.0, "r²SCAN-D4": 85.4, "LC-ωPBE-D3(BJ)": 81.6, "ωB97M-V in C-PCM": 75.8}, {"member": "Si(OH)₂F–OSi(OH)₃", "ωB97M-V": 80.3, "PBE0-D3(BJ)": 84.9, "r²SCAN-D4": 85.9, "LC-ωPBE-D3(BJ)": 84.1, "ωB97M-V in C-PCM": 78.4}, {"member": "SiF₃–OSi(OH)₃", "ωB97M-V": 71.5, "PBE0-D3(BJ)": 78.3, "r²SCAN-D4": 74.9, "LC-ωPBE-D3(BJ)": 74.0, "ωB97M-V in C-PCM": 78.6}], "agreement": {"margin": 4.0, "all methods": {"on_each_member's_sign": {"agree": 3, "disagree": 0}, "on_each_pair's_order": {"agree": 0, "disagree": 0, "too_close_to_tell": 3}}, "PBE0-D3(BJ) against ωB97M-V": {"on_each_member's_sign": {"agree": 3, "disagree": 0}, "on_each_pair's_order": {"agree": 2, "disagree": 0, "too_close_to_tell": 1}, "mean_difference": 5.7, "mean_absolute_difference_as_percent_of_the_mean_size": 7.4, "mean_absolute_difference_in_changes_between_members_as_percent_of_their_mean_size": 25.0}, "r²SCAN-D4 against ωB97M-V": {"on_each_member's_sign": {"agree": 3, "disagree": 0}, "on_each_pair's_order": {"agree": 2, "disagree": 0, "too_close_to_tell": 1}, "mean_difference": 5.37, "mean_absolute_difference_as_percent_of_the_mean_size": 7.0, "mean_absolute_difference_in_changes_between_members_as_percent_of_their_mean_size": 42.0}, "LC-ωPBE-D3(BJ) against ωB97M-V": {"on_each_member's_sign": {"agree": 3, "disagree": 0}, "on_each_pair's_order": {"agree": 2, "disagree": 0, "too_close_to_tell": 1}, "mean_difference": 3.2, "mean_absolute_difference_as_percent_of_the_mean_size": 4.2, "mean_absolute_difference_in_changes_between_members_as_percent_of_their_mean_size": 14.8}, "ωB97M-V in C-PCM against ωB97M-V": {"on_each_member's_sign": {"agree": 3, "disagree": 0}, "on_each_pair's_order": {"agree": 0, "disagree": 0, "too_close_to_tell": 3}, "mean_difference": 0.9, "mean_absolute_difference_as_percent_of_the_mean_size": 5.0, "mean_absolute_difference_in_changes_between_members_as_percent_of_their_mean_size": 109.1}}}, {"quantity": "the free energy of the whole reaction with the neutral reagent, between separate molecules with no explicit water at 25 °C, in kJ/mol", "methods_and_checks": ["Each cluster is a free molecule, whose name gives the bond that breaks after a dash, or as atoms 1 and 2 of its SMILES, and one step's rate isn't a film's etch rate. The functionals' values are def2-TZVPD single points by PySCF 2.15.1, in SMD water unless another continuum is named, on B3LYP-D4's structures, which a learned potential proposed, and with B3LYP-D4's vibrations. Any CCSD(T) is Psi4 1.11's DLPNO, with MP2's correction to the basis limit and ωB97M-V's solvation. The separate reactants are the cluster alone, and the etchant with its waters, each at 1 mol/L but for water, which is pure.", "Against eight measured equilibria, ωB97M-V's net reactions are 28 kJ/mol (109%) too favourable for the four in which HF replaces a borate's OH, and 6 (47%) off on average for the rest."], "members": [{"member": "Si(OH)₃–OSi(OH)₃", "ωB97M-V": 9.8, "PBE0-D3(BJ)": 4.8, "r²SCAN-D4": 8.6, "LC-ωPBE-D3(BJ)": 9.8, "CCSD(T)": 12.0, "ωB97M-V in C-PCM": 16.2}, {"member": "Si(OH)₂F–OSi(OH)₃", "ωB97M-V": 18.6, "PBE0-D3(BJ)": 14.2, "r²SCAN-D4": 17.5, "LC-ωPBE-D3(BJ)": 18.8, "CCSD(T)": 21.2, "ωB97M-V in C-PCM": 25.6}, {"member": "SiF₃–OSi(OH)₃", "ωB97M-V": 31.0, "PBE0-D3(BJ)": 27.8, "r²SCAN-D4": 30.8, "LC-ωPBE-D3(BJ)": 31.6, "CCSD(T)": 33.9, "ωB97M-V in C-PCM": 37.7}], "agreement": {"margin": 4.0, "all methods": {"on_each_member's_sign": {"agree": 3, "disagree": 0}, "on_each_pair's_order": {"agree": 3, "disagree": 0}}, "PBE0-D3(BJ) against ωB97M-V": {"on_each_member's_sign": {"agree": 3, "disagree": 0}, "on_each_pair's_order": {"agree": 3, "disagree": 0}, "mean_difference": -4.2, "mean_absolute_difference_as_percent_of_the_mean_size": 21.2, "mean_absolute_difference_in_changes_between_members_as_percent_of_their_mean_size": 8.5}, "r²SCAN-D4 against ωB97M-V": {"on_each_member's_sign": {"agree": 3, "disagree": 0}, "on_each_pair's_order": {"agree": 3, "disagree": 0}, "mean_difference": -0.833, "mean_absolute_difference_as_percent_of_the_mean_size": 4.2, "mean_absolute_difference_in_changes_between_members_as_percent_of_their_mean_size": 4.7}, "LC-ωPBE-D3(BJ) against ωB97M-V": {"on_each_member's_sign": {"agree": 3, "disagree": 0}, "on_each_pair's_order": {"agree": 3, "disagree": 0}, "mean_difference": 0.267, "mean_absolute_difference_as_percent_of_the_mean_size": 1.3, "mean_absolute_difference_in_changes_between_members_as_percent_of_their_mean_size": 2.8}, "CCSD(T) against ωB97M-V": {"on_each_member's_sign": {"agree": 3, "disagree": 0}, "on_each_pair's_order": {"agree": 3, "disagree": 0}, "mean_difference": 2.57, "mean_absolute_difference_as_percent_of_the_mean_size": 13.0, "mean_absolute_difference_in_changes_between_members_as_percent_of_their_mean_size": 3.3}, "ωB97M-V in C-PCM against ωB97M-V": {"on_each_member's_sign": {"agree": 3, "disagree": 0}, "on_each_pair's_order": {"agree": 3, "disagree": 0}, "mean_difference": 6.7, "mean_absolute_difference_as_percent_of_the_mean_size": 33.8, "mean_absolute_difference_in_changes_between_members_as_percent_of_their_mean_size": 2.8}}}]}